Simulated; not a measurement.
{"formula": "VW2MnB4", "space_group": "Pmm2", "property": "electric field gradients and quadrupole couplings", "method": {"name": "r²SCAN", "program": "dft", "known_error": "In our tests on 74 crystals, none a known magnet or with a U, 83 quadrupole couplings lay typically 10% from the measured ones, but small ones can be far off, and in four salts with nearly degenerate d orbitals Fe's Mössbauer splittings were mostly 1.6 to 3 times too large."}, "notes": ["The gradients are for atoms at rest. Vzz is the tensor's principal value of largest size. A coupling is the size of eQVzz/h, for the isotope's tabulated quadrupole moment Q (Stone, IAEA, INDC(NDS)-0833, 2021). A site's number counts its element's sites in the structure's order.", "Spin–orbit coupling is left out, which can move the gradients at and beside W. In our tests it moved some heavy elements' by next to nothing, and Bi's in Bi₂Se₃ by over half.", "We haven't compared a gradient at W1 and W2 with measurement, so the known error doesn't cover it.", "The gradients are those of the magnetic state, whose order, uneven filling of the orbitals or slight distortion can give a site a gradient or an asymmetry that the structure's symmetry forbids. Where it makes a site's atoms differ, the largest is given. An NQR line leaves out the hyperfine field of that order, which would split it.", "The remaining notes are on the crystal's structure and ground state.", "r²SCAN can give a metal moments that are too large, or that the real one lacks, and can choose the wrong order."], "caution": "Some of these results are doubtful; see the notes after them.", "structure": {"cell": {"a": 3.025, "b": 3.112, "c": 8.174}, "sites": [["V", "1a", 0, 0, 0], ["W", "1b", 0, 0.5, 0.4871], ["W", "1d", 0.5, 0.5, 0.7913], ["Mn", "1c", 0.5, 0, 0.2735], ["B", "1a", 0, 0, 0.7023], ["B", "1b", 0, 0.5, 0.2031], ["B", "1c", 0.5, 0, 0.5721], ["B", "1d", 0.5, 0.5, 0.0794]], "relaxed_in": "r²SCAN", "starting_structure": "a calculated one, made by putting other elements into a structure from the Materials Project or the Crystallography Open Database and relaxing it with the learned potential PET-OMat"}, "values": {"sites": {"V": {"Vzz_1e21_V_per_m2": 0.7, "asymmetry": 0.19, "isotope": "51V", "quadrupole_coupling_size_MHz": 0.881, "highest_NQR_line_MHz": 0.188}, "W1": {"Vzz_1e21_V_per_m2": 7.63, "asymmetry": 0.94}, "W2": {"Vzz_1e21_V_per_m2": 6.5, "asymmetry": 0.68}, "Mn": {"Vzz_1e21_V_per_m2": -1.25, "asymmetry": 0.85, "isotope": "55Mn", "quadrupole_coupling_size_MHz": 10.0, "highest_NQR_line_MHz": 2.71}, "B1": {"Vzz_1e21_V_per_m2": -0.34, "asymmetry": 0.05, "Vzz_axis": "along b", "isotope": "11B", "quadrupole_coupling_size_MHz": 0.335, "highest_NQR_line_MHz": 0.167}, "B2": {"Vzz_1e21_V_per_m2": -0.28, "asymmetry": 0.31, "Vzz_axis": "along c", "isotope": "11B", "quadrupole_coupling_size_MHz": 0.277, "highest_NQR_line_MHz": 0.141}, "B3": {"Vzz_1e21_V_per_m2": -0.38, "asymmetry": 0.88, "Vzz_axis": "along b", "isotope": "11B", "quadrupole_coupling_size_MHz": 0.376, "highest_NQR_line_MHz": 0.21}, "B4": {"Vzz_1e21_V_per_m2": 0.1, "asymmetry": 0.89, "Vzz_axis": "along c", "isotope": "11B", "quadrupole_coupling_size_MHz": 0.094, "highest_NQR_line_MHz": 0.053}}}, "ground_state": {"method": "r²SCAN", "program": "dft", "energy_above_hull_meV_per_atom": 18, "magnetic_order": "ferromagnetic"}, "notes_on_the_results": {"notes": ["By Löwdin's projections, B1's p orbital along the axis of Vzz holds 0.94 electrons, and the two across it 0.87 each on average; B2's p orbital along the axis of Vzz holds 0.97 electrons, and the two across it 0.91 each on average; B3's p orbital along the axis of Vzz holds 0.95 electrons, and the two across it 0.87 each on average. These counts move charge from anions to cations, so they compare only between sites with like neighbours, and to about 0.03 electron. In our tests an imbalance of under 0.2 electron followed the gradient poorly.", "At V, W1, W2 and Mn, a coarser mesh of k-points may change the gradient by up to a quarter, or by 0.04 × 10²¹ V/m² where it is small.", "Where the asymmetry is near 1, Vzz's sign and axis say little."]}, "run_times": {"this_property": ["r²SCAN single point with electric field gradients, 2 runs (8 atoms, spin-polarised): 75 s (2,400 k-points) and 1.8 min (4,788 k-points) on 16 vCPUs (AMD EPYC).", "r²SCAN single point (8 atoms, 1,152 k-points, spin-polarised): 39 s on 16 vCPUs (AMD EPYC).", "Together these used 59 vCPU-minutes."]}}